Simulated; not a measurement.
{"formula": "Y2ScN3", "space_group": "Immm", "property": "surface energy and band edges", "of": {"face": "(1 0 1)", "termination": "YN, with ScN at 1.08 Å beneath it as cut"}, "method": {"name": "r²SCAN on a slab, with HSE06 for the band edges that are marked so", "program": "dft", "known_error": "In our tests on ten faces, ionisation energies were on average 0.4 eV off in HSE06 and 0.8 in r²SCAN, and up to 1.1 and 1.7 too low (MgO), and seven faces' affinities 0.3 and 0.4 eV off on average, and up to 0.9 and 1.2; the surface energy is untested."}, "notes": ["The band edges are the crystal's own, and leave out the face's states in the gap.", "The cut breaks 15.7 Y–N (2.37 to 2.46 Å) and 7.8 Sc–N (2.32 Å) bonds per nm², for the two new faces together.", "The slab is bare and stoichiometric. A learned potential (PET-OMat) chose its cut and starting positions, from which r²SCAN relaxed it, with its middle held. A reconstruction may have been missed."], "caution": "The crystal's structure or ground state is in some doubt; see the notes after the results.", "values": {"surface_energy_J_per_m2": 1.57, "ionisation_energy_eV": 3.27, "electron_affinity_eV": 2.78, "ionisation_energy_hse06_eV": 3.61, "electron_affinity_hse06_eV": 2.58, "gap_at_face_eV": 0.27, "filled_surface_states_above_valence_top_eV": 0.22, "tensile_surface_stress_averaged_over_directions_N_per_m": 1.0, "outer_atoms_move_out_from_slab_middle_A": {"Y": -0.01, "N": -0.17}}, "structure": {"cell": {"a": 3.366, "b": 4.789, "c": 10.121}, "sites": [["Y", "4i", 0, 0, 0.3346], ["Sc", "2a", 0, 0, 0], ["N", "2d", 0.5, 0, 0.5], ["N", "4j", 0.5, 0, 0.1577]], "relaxed_in": "r²SCAN", "starting_structure": "a calculated one from the Alexandria database", "slab": {"atoms": 42, "thickness_A": 22.4, "surface_cell": {"a": 4.79, "b": 5.85, "gamma": 114.2}}}, "ground_state": {"method": "r²SCAN", "program": "dft", "energy_above_hull_meV_per_atom": 59, "magnetic_order": "none"}, "notes_on_the_results": {"notes": ["The remaining notes are on the crystal's structure and ground state.", "In r²SCAN, a gap as narrow as this crystal's is often half the real one, or less."]}, "run_times": {"this_property": ["The learned potential PET-OMat, first guess at the structure, which DFT may not use (6 atoms): 7 s on 4 vCPUs (AMD EPYC).", "The learned potential PET-OMat, screening and relaxations of candidate slabs, 3 runs (at most 128 atoms): from 20 s (1 face) to 2.7 min (14 faces) on 16 vCPUs (AMD EPYC), summing to 3.6 min.", "r²SCAN relaxation in a fixed cell, 6 runs (cell with vacuum): from 13 s (30 atoms, 21 k-points, 4 steps) to 24 s (42 atoms, 25 k-points, 5 steps) on 16 vCPUs (AMD EPYC), summing to 1.9 min.", "r²SCAN single point, 5 runs (cell with vacuum): from 13 s (30 atoms, 36 k-points) to 26 s (42 atoms, 36 k-points) on 16 vCPUs (AMD EPYC), summing to 1.7 min.", "r²SCAN single point, 7 runs: from 10 s (6 atoms, 396 k-points) to 28 s (30 atoms, 27 k-points, cell with vacuum) on 4 vCPUs (AMD EPYC), summing to 2.1 min.", "r²SCAN single point with band energies, 3 runs (cell with vacuum): from 27 s (42 atoms, 36 k-points, bands at 24 k-points) to 47 s (48 atoms, 27 k-points, bands at 23 k-points) on 16 vCPUs (AMD EPYC), summing to 2.0 min.", "r²SCAN single point with band energies (6 atoms, 243 k-points, bands at 1 k-point): 7 s on 4 vCPUs (AMD EPYC).", "HSE06 single point with band energies (6 atoms, 243 k-points, bands at 6 k-points): 10 s on 16 vCPUs (AMD EPYC).", "HSE06 single point, 3 runs (30 atoms, cell with vacuum): from 33 s (10 k-points) to 83 s (16 k-points) on 16 vCPUs (AMD EPYC), summing to 3.1 min.", "Together these used 3.5 vCPU-hours.", "These runs were for 3 cuts of its faces together."]}}